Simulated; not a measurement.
{"title": "Ti dissolved in Ta₂C", "series": ["Guests in Ta₂C, between the sites", "Guests in Ta₂C, on the Ta site", "Ti in conducting carbides, between the sites", "Ti in conducting carbides, on a metal's site"], "method": "Plane-wave PAW DFT in our DFT code, in a neutral periodic cell of the ideal crystal, of fixed size, at 0 K, with no zero-point energy or spin–orbit coupling. The learned potentials PET-MAD-S 1.6 and PET-OMat-S 1.0 proposed starting structures, and give none of the values. r²SCAN relaxed them with quicker settings: a 2×2×2 k-mesh, a smearing of 0.2 eV, coarser grids, larger cores for a host's late metals, and plane waves that fade out around 390 eV. r²SCAN's energies are single points at those structures, on a 6×6×6 mesh (interpolated from a coarser one) with that cutoff at 390 eV and a search for lower electronic and magnetic states, and are extrapolated from a smearing of 0.1 eV to none. PBEsol, RPBE and optB86b-vdW gave single points on the coarse mesh, with spin only where r²SCAN has moments and with those structures stretched to each one's own lattice, and take r²SCAN's correction for the mesh. Tantalum has 13 valence electrons.", "definitions": "A solution energy is that of putting one guest atom in the crystal, and is positive where that costs energy. The guest comes from hexagonal close-packed Ti. A removed host atom goes to a reservoir at either of two limits. Each is where the host meets that pure element (body-centred cubic Ta; diamond) or, if that comes first, where the other element's vacancies cost nothing. Each method has its own limits, which are named as in r²SCAN. These are outer bounds, which ignore antisites, the host's other compounds and any that the guest would form. A relaxation volume is by how much the defect would swell the crystal at a fixed shape (which the bulk modulus also assumes), from the cell's pressure. The strain energy is roughly what that swelling would take off the solution energy, and hasn't been taken off. A route's highest saddle includes the making of any vacancy, and so is its activation energy in equilibrium, along its easiest direction. Routes and sites that aren't listed aren't compared, and may be lower.", "known_errors": "These solution energies haven't been checked against measurements. Interstitials' barriers in compounds haven't been checked against measurements. In compounds, activation energies were on average 51% off the measured ones, and 9 of 10 were too high. That misses our mark for the values. In tests, a final mesh 1.6 times as dense moved 9 solution energies by 0.03 eV on average (0.9% of their size, and 0.06 eV at most). Cells of twice the size moved 15 solution energies by 0.05 eV on average (1.4% of their size, and 0.19 eV at most). VASP in our DFT code's place moved 9 solution energies by 0.01 eV on average (0.3% of their size, and 0.03 eV at most).", "doubts": ["Some of these results are doubtful; see the notes after them."], "host": {"name": "Ta₂C", "structure": "anti-CdI₂ type", "space_group": "P-3m1 (164)", "r²SCAN lattice constants, Å": [3.11, 3.11, 4.942], "r²SCAN bulk modulus, GPa": 270, "supercell": "108 sites, at least 11.85 Å from their images", "formation energy, eV per atom": {"r²SCAN": -0.73, "PBEsol": -0.67, "RPBE": -0.66, "optB86b-vdW": -0.66}, "r²SCAN mean Bader charges, e": {"Ta": 1.0, "C": -2.01}, "r²SCAN chemical potentials, in eV from the pure elements'": {"Ta-rich": {"Ta": 0.0, "C": -2.19}, "C-rich": {"Ta": -1.1, "C": 0.0}}}, "sites": {"on the Ta site": {"solution energy, eV": {"against pure Ta": {"r²SCAN": -0.25, "PBEsol": -0.1, "RPBE": -0.12, "optB86b-vdW": -0.15}, "Ta-rich": {"r²SCAN": -0.25, "PBEsol": -0.1, "RPBE": -0.12, "optB86b-vdW": -0.15}, "C-rich": {"r²SCAN": -1.35, "PBEsol": -1.1, "RPBE": -1.11, "optB86b-vdW": -1.15}}, "agreement": "r²SCAN, PBEsol, RPBE and optB86b-vdW put its value against pure Ta from -0.25 to -0.10 eV, a spread of 60% of r²SCAN's value.", "in r²SCAN": {"guest's nearest atoms' distances, Å": {"C": [2.17, 2.17, 2.17]}, "guest's moment, μB": 0.0, "relaxation volume, Å³": -1.4, "those distances in the perfect crystal, Å": {"C": [2.19, 2.19, 2.19]}, "guest's distance from the site, Å": 0.03, "largest move of a host atom, Å": 0.01, "strain energy of the fixed cell, eV": 0.0, "atoms around the guest (x y z from it, Å)": "C 1.55 -0.89 1.22; C -1.55 -0.89 1.22; C 0.00 1.79 1.22; Ta 1.55 0.90 -2.46; Ta 0.00 -1.79 -2.46; Ta -1.55 0.90 -2.46; Ta 0.00 -1.79 2.47; Ta -1.55 0.89 2.47; Ta 1.55 0.89 2.47; Ta 1.55 -2.68 -0.03; Ta -1.55 2.68 -0.03; Ta -3.10 0.00 -0.03; Ta 3.10 0.00 -0.03; Ta -1.55 -2.68 -0.03; Ta 1.55 2.68 -0.03"}}, "added, as an interstitial": {"solution energy, eV": {"r²SCAN": 7.03, "PBEsol": 6.57, "RPBE": 6.75, "optB86b-vdW": 6.54}, "agreement": "r²SCAN, PBEsol, RPBE and optB86b-vdW put it from 6.54 to 7.03 eV, a spread of 7% of r²SCAN's value.", "in r²SCAN": {"form": "The guest lies off the sites, 2.17 Å from the nearest.", "guest's nearest atoms' distances, Å": {"Ta": [2.39, 2.39, 2.39, 2.39, 2.39, 2.39], "C": [2.39, 2.39]}, "guest's Bader charge, e": 0.12, "guest's Bader volume, Å³": 11.0, "guest's moment, μB": 0.0, "relaxation volume, Å³": 19.1, "atoms around the guest (x y z from it, Å)": "Ta -1.72 -0.99 -1.33; Ta 1.72 0.99 1.33; Ta 0.00 1.98 -1.33; Ta 1.72 -0.99 -1.33; Ta -1.72 0.99 1.33; Ta 0.00 -1.98 1.33; C 0.00 0.00 2.39; C 0.00 0.00 -2.39", "strain energy of the fixed cell, eV": 0.21}}}, "compared": {"Ta-rich": {"lowest of these sites": {"r²SCAN": "Ta site", "PBEsol": "Ta site", "RPBE": "Ta site", "optB86b-vdW": "Ta site"}, "each route's highest saddle over the guest on its lowest site, eV": {"as an interstitial": {"r²SCAN": 9.54, "PBEsol": 8.9, "RPBE": 9.12, "optB86b-vdW": 8.93}, "by Ta vacancies": {"r²SCAN": 8.74, "PBEsol": 8.9, "RPBE": 8.29, "optB86b-vdW": 8.58}}, "lowest of these routes": {"r²SCAN": "by Ta vacancies", "PBEsol": "by Ta vacancies", "RPBE": "by Ta vacancies", "optB86b-vdW": "by Ta vacancies"}}, "C-rich": {"lowest of these sites": {"r²SCAN": "Ta site", "PBEsol": "Ta site", "RPBE": "Ta site", "optB86b-vdW": "Ta site"}, "each route's highest saddle over the guest on its lowest site, eV": {"as an interstitial": {"r²SCAN": 10.64, "PBEsol": 9.9, "RPBE": 10.11, "optB86b-vdW": 9.92}, "by Ta vacancies": {"r²SCAN": 7.65, "PBEsol": 7.9, "RPBE": 7.3, "optB86b-vdW": 7.59}}, "lowest of these routes": {"r²SCAN": "by Ta vacancies", "PBEsol": "by Ta vacancies", "RPBE": "by Ta vacancies", "optB86b-vdW": "by Ta vacancies"}}}, "notes_on_the_results": {"doubts": ["With the quicker settings r²SCAN also found a structure 0.26 eV under the lowest interstitial, in which the defect has come apart or disordered the host. It isn't counted.", "The route as an interstitial has doubts, which its own record lists."]}, "run_times": ["r²SCAN relaxation of the perfect supercell, in our DFT code (108 atoms): 64 s on 16 vCPUs (AMD EPYC).", "r²SCAN single points at the full cutoff, on the fine mesh with a search for lower electronic states, and on the coarse mesh, in our DFT code, 6 runs (108 to 109 atoms): 446 to 1,729 s each on 16 vCPUs (AMD EPYC, Intel Xeon).", "single points in PBEsol, RPBE, optB86b-vdW, in our DFT code, 3 runs (108 to 109 atoms): 114 to 1,919 s each on 8 vCPUs (AMD EPYC, Intel Xeon).", "relaxations of a reference crystal or molecule in each functional, in our DFT code, 8 runs (1 to 8 atoms): 4 to 23 s each on 8 vCPUs (AMD EPYC).", "a search for single sites' forms with the learned potential PET-OMat-S 1.0, which only proposes structures (108 atoms): 41 s on 4 vCPUs (Intel Xeon).", "r²SCAN relaxations of one site, in our DFT code (108 atoms): 155 s on 8 vCPUs (AMD EPYC).", "a search for forms and paths with the learned potential PET-OMat-S 1.0, which only proposes structures (109 atoms): 1,312 s on 8 vCPUs (Intel Xeon).", "a stretch of the search for the lowest path, which is many r²SCAN relaxations and elastic bands, in our DFT code, 7 runs (109 atoms): 3 to 3,778 s each on 16 vCPUs (AMD EPYC, Intel Xeon).", "single points in HSE06, in our DFT code (109 atoms): 42 s on one H100."]}